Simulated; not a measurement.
{"formula": "Fe5Sn", "space_group": "Cmmm", "property": "magnetic moments under pressure", "method": {"name": "r²SCAN, from cells of slightly less and more volume with the shape and atoms relaxed, at 0 K", "program": "dft", "known_error": "In our tests of r²SCAN on three strongly magnetic metals, the net moment's fall with pressure was within 12% of the measured one in two of them, but three times too small in YFe₂, and in 29 crystals whose d ln m/d ln V was 1 or more, another meta-GGA found no magnetic order in half, and typically differed by a factor of two in the rest."}, "notes": ["The values leave out spin–orbit coupling.", "The remaining notes are on the crystal's structure and ground state.", "r²SCAN puts the magnetic metals Cr, Fe and Co too low in energy beside many of their compounds, so one that has been made can seem unstable, most of all where that element is among its competing phases. r²SCAN puts grey tin, the reference for Sn, about 0.1 eV per atom too far below white tin, the metal (against the real difference in Mehl et al., arXiv:2010.07168). So a metal's formation energy can be about 0.1 eV too high for each Sn atom, as our fit to measured intermetallics also finds, with a wide scatter. That changes its energy above the hull only where elemental Sn is a competing phase.", "r²SCAN can give a metal moments that are too large, or that the real one lacks, and can choose the wrong order."], "caution": "Some of these results are doubtful; see the notes after them.", "structure": {"cell": {"a": 4.204, "b": 8.873, "c": 4.238}, "sites": [["Fe", "2a", 0, 0, 0], ["Fe", "4i", 0, 0.3229, 0], ["Fe", "4j", 0, 0.1778, 0.5], ["Sn", "2c", 0.5, 0, 0.5]], "relaxed_in": "r²SCAN", "starting_structure": "a calculated one from the Alexandria database"}, "values": {"log_moment_slope_with_log_volume": 0.63, "hydrostatic_bulk_modulus_GPa": 146}, "ground_state": {"method": "r²SCAN", "program": "dft", "energy_above_hull_meV_per_atom": 54, "magnetic_order": "ferromagnetic"}, "notes_on_the_results": {"notes": ["With 2% less and more volume (steps of 0.02 in ln V), and the shape and atoms relaxed, in the same magnetic order, the pressure changes by +3.10 and −2.74 GPa, which is a bulk modulus of 146 GPa. Each 1% of volume changes a by 0.30%, b by 0.35% and c by 0.35%.", "The integral of the spin density's size, which is 2.44 μB per atom, changes by −1.23% when squeezed and by +1.31% when stretched, so d ln m/d ln V is 0.63. The net moment changes by −0.145 and +0.163 μB per formula unit.", "Its elastic constants didn't settle whether the structure is mechanically stable, and these results are for it with its symmetry kept."]}, "run_times": {"this_property": ["r²SCAN relaxation in a fixed cell, 8 runs (6 atoms, 1,152 k-points, spin-polarised): from 12 s to 23 s (both of those: 3 steps) on 16 vCPUs (AMD EPYC), summing to 2.3 min."]}}